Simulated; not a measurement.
{"formula": "Cu2VO4(OH)", "space_group": "P2_12_12_1", "property": "effective masses", "method": {"name": "r²SCAN without spin–orbit coupling or phonons, as the bare bands' conductivity masses, averaged over each edge's carriers at 300 K", "program": "The DFT code and BoltzTraP2 26.3.1"}, "notes": ["A carrier's mass is the harmonic mean over directions.", "The distance to the next band is the least at one k-point, among the states within 0.1 eV of the edge.", "The moments are held in their order, which a real crystal may have lost at 300 K. Another order, even of nearly the same energy, can halve or double a heavy mass.", "Values are capped at 50 mₑ. A heavier mass is only rough, and the interpolation's noise can make it far too light.", "Coordinates of k are in the reciprocal axes of the conventional cell.", "The remaining notes are on the crystal's structure and ground state.", "r²SCAN can choose the wrong magnetic order, or give one to a crystal that really has none."], "caution": "Some of these results are doubtful; see the notes after them.", "structure": {"cell": {"a": 6.086, "b": 8.491, "c": 14.958}, "sites": [["Cu", "4a", 0.0363, 0.1171, 0.1398], ["Cu", "4a", 0.0461, 0.3787, 0.8658], ["Cu", "4a", 0.1723, 0.1669, 0.5721], ["Cu", "4a", 0.2237, 0.8987, 0.2857], ["V", "4a", 0.1971, 0.5632, 0.5802], ["V", "4a", 0.2205, 0.2795, 0.3457], ["O", "4a", 0.0158, 0.8943, 0.1787], ["O", "4a", 0.0504, 0.1486, 0.8808], ["O", "4a", 0.0395, 0.6043, 0.8325], ["O", "4a", 0.0771, 0.3399, 0.1216], ["O", "4a", 0.2003, 0.5734, 0.4689], ["O", "4a", 0.2156, 0.2108, 0.4497], ["O", "4a", 0.2094, 0.9383, 0.5625], ["O", "4a", 0.2086, 0.3719, 0.616], ["O", "4a", 0.2185, 0.6721, 0.2861], ["O", "4a", 0.2388, 0.1219, 0.2753], ["H", "4a", 0.234, 0.6363, 0.223], ["H", "4a", 0.277, 0.1021, 0.0018]], "relaxed_in": "r²SCAN", "starting_structure": "a measured one from the Crystallography Open Database"}, "values": {"electron_mass_mₑ": 23, "electron_masses_by_direction_mₑ": {"along b": 9.5, "along a": 42, "along c": "over 50"}, "electron_density_of_states_mass_mₑ": 11, "effective_density_of_conduction_states_at_300_K_per_cm3": 9.1e+20, "conduction_bottom_at": "zone-boundary point k = (0, 0, 0.5)", "distance_to_the_next_conduction_band_of_its_spin_eV": 0.0, "hole_mass_mₑ": 23, "hole_masses_by_direction_mₑ": {"along a": 9.9, "along b": 44, "along c": "over 50"}, "hole_density_of_states_mass_mₑ": 10, "effective_density_of_valence_states_at_300_K_per_cm3": 7.9e+20, "valence_top_at": "Γ", "distance_to_the_next_valence_band_of_its_spin_eV": 0.0}, "ground_state": {"method": "r²SCAN", "program": "dft", "energy_above_hull_meV_per_atom": 0, "magnetic_order": "antiferromagnetic"}, "notes_on_the_results": {"notes": ["The conduction band comes within 0.02 eV of its bottom at Γ too.", "Electrons, whose edge lies at the zone-boundary point k = (0, 0, 0.5): 9.52 mₑ along b, 41.8 along a and 1700 along c, with a harmonic mean of 23.2. Their band comes within 0.02 eV of that edge at Γ, where the gap counts as direct. Their density-of-states mass, with all bands and valleys, is 11.0 mₑ. At the edge's own wavevector, the next band of its spin lies 0.03 eV higher. Among the states within 0.1 eV of the edge, that vertical distance falls to zero.", "Holes, whose edge lies at Γ: 9.89 mₑ along a, 43.7 along b and 190 along c, with a harmonic mean of 23.2. Their density-of-states mass, with all bands and valleys, is 9.96 mₑ. At the edge's own wavevector, the next band of its spin lies 0.07 eV lower. Among the states within 0.1 eV of the edge, that vertical distance falls to zero.", "The gap of these bands, 0.94 eV, is well under HSE06's, 3.33, but HSE06 can overstate the gaps of such compounds, so either may be the nearer.", "The remaining notes are on the crystal's structure and ground state.", "Without a U, the gap in r²SCAN of a compound with moments on an open d shell can be several times too narrow."], "on_the_method": {"known_error": "We have no test on magnets or on bands as narrow as its electrons' and holes', whose masses depend strongly on the functional, and whose real carriers often hop as small polarons."}}, "run_times": {"this_property": ["r²SCAN single point with band energies, 9 runs (72 atoms, 60 k-points, spin-polarised): from 75 s (bands at 1 k-point) to 11 min (bands at 108 k-points) on 16 vCPUs, summing to 64 min.", "BoltzTraP2, band interpolation and Boltzmann transport (72 atoms, 34 bands, 69 irreducible k-points): 6 s on 4 vCPUs (Intel Xeon).", "Together these used 17 vCPU-hours."]}}